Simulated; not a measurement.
{"formula": "C22H12S2", "space_group": "P1", "property": "effective masses", "method": {"name": "r²SCAN+rVV10 without spin–orbit coupling or phonons, as the bare bands' conductivity masses, averaged over each edge's carriers at 300 K", "program": "The DFT code and BoltzTraP2 26.3.1"}, "notes": ["A carrier's mass is the harmonic mean over directions.", "The distance to the next band is the least at one k-point, among the states within 0.1 eV of the edge.", "A density-of-states mass gives the effective density of states at 300 K, and can lie under the conductivity mass where a band isn't parabolic.", "Coordinates of k are in the reciprocal axes of the conventional cell."], "caution": "The crystal's structure or ground state is in some doubt; see the notes after the results.", "values": {"electron_mass_mₑ": 4.9, "electron_masses_by_direction_mₑ": {"at 3° from the normal to the ac plane": 2.6, "at 4° from the normal to the bc plane": 6.7, "at 2° from c": 13}, "electron_density_of_states_mass_mₑ": 5.2, "effective_density_of_conduction_states_at_300_K_per_cm3": 2.9e+20, "conduction_bottom_at": "near k = (0.33, 0, −0.5)", "distance_to_the_next_conduction_band_eV": 0.14, "hole_mass_mₑ": 5.1, "hole_masses_by_direction_mₑ": {"at 7° from the normal to the ac plane": 2.9, "at 7° from a": 5.0, "normal to the ab plane": 22}, "hole_density_of_states_mass_mₑ": 3.8, "effective_density_of_valence_states_at_300_K_per_cm3": 1.9e+20, "valence_top_at": "Γ", "distance_to_the_next_valence_band_eV": 0.12}, "structure": {"cell": {"a": 6.137, "b": 7.416, "c": 16.067, "alpha": 91, "beta": 92.36, "gamma": 90.12}, "sites": [["C", "1a", 0, 0, 0], ["C", "1a", -0.0013, 0.3882, 0.3523], ["C", "1a", 0.061, 0.4922, 0.9915], ["C", "1a", 0.0816, 0.4528, 0.9067], ["C", "1a", 0.1235, 0.9746, 0.2273], ["C", "1a", 0.1361, 0.3658, 0.493], ["C", "1a", 0.1434, 0.3914, 0.6469], ["C", "1a", 0.1476, 0.3909, 0.7357], ["C", "1a", 0.1476, 0.0103, 0.145], ["C", "1a", 0.1648, 0.3373, 0.4082], ["C", "1a", 0.2103, 0.4965, 0.1363], ["C", "1a", 0.2268, 0.4528, 0.0502], ["C", "1a", 0.2798, 0.3693, 0.8792], ["C", "1a", 0.3074, 0.3389, 0.793], ["C", "1a", 0.3104, 0.8253, 0.5276], ["C", "1a", 0.3432, 0.8394, 0.4433], ["C", "1a", 0.3763, 0.4562, 0.1923], ["C", "1a", 0.4229, 0.3668, 0.0231], ["C", "1a", 0.4437, 0.3267, 0.9387], ["C", "1a", 0.4652, 0.8295, 0.9093], ["C", "1a", 0.4726, 0.8874, 0.5851], ["C", "1a", 0.4774, 0.8958, 0.6736], ["C", "1a", 0.4896, 0.8668, 0.8272], ["C", "1a", 0.5351, 0.9165, 0.4151], ["C", "1a", 0.5675, 0.3685, 0.1659], ["C", "1a", 0.5904, 0.3256, 0.0836], ["C", "1a", 0.6194, 0.8334, 0.0526], ["C", "1a", 0.6367, 0.872, 0.9683], ["C", "1a", 0.6699, 0.9576, 0.5556], ["C", "1a", 0.6701, 0.9617, 0.7096], ["C", "1a", 0.6863, 0.9481, 0.7984], ["C", "1a", 0.7002, 0.9757, 0.4707], ["C", "1a", 0.7682, 0.841, 0.1973], ["C", "1a", 0.778, 0.4973, 0.4643], ["C", "1a", 0.7859, 0.8769, 0.1112], ["C", "1a", 0.808, 0.4692, 0.3803], ["C", "1a", 0.8333, 0.9566, 0.9408], ["C", "1a", 0.8527, 0.9936, 0.8552], ["C", "1a", 0.9148, 0.4978, 0.8472], ["C", "1a", 0.9322, 0.8882, 0.2537], ["C", "1a", 0.9417, 0.4442, 0.5221], ["C", "1a", 0.9473, 0.4667, 0.7645], ["C", "1a", 0.9522, 0.4559, 0.6105], ["C", "1a", 0.9812, 0.9628, 0.0842], ["H", "1a", 0.018, 0.3651, 0.2863], ["H", "1a", 0.064, 0.5637, 0.1564], ["H", "1a", 0.1469, 0.0653, 0.9799], ["H", "1a", 0.1609, 0.7678, 0.5495], ["H", "1a", 0.2503, 0.0137, 0.2731], ["H", "1a", 0.2194, 0.7893, 0.3986], ["H", "1a", 0.2936, 0.0764, 0.1249], ["H", "1a", 0.3131, 0.2757, 0.3868], ["H", "1a", 0.3182, 0.7661, 0.9303], ["H", "1a", 0.361, 0.4911, 0.2577], ["H", "1a", 0.4586, 0.2804, 0.7726], ["H", "1a", 0.4722, 0.769, 0.073], ["H", "1a", 0.5567, 0.9291, 0.3489], ["H", "1a", 0.5921, 0.263, 0.9184], ["H", "1a", 0.621, 0.7752, 0.2168], ["H", "1a", 0.6307, 0.5603, 0.4857], ["H", "1a", 0.6956, 0.3338, 0.2113], ["H", "1a", 0.6829, 0.5117, 0.3353], ["H", "1a", 0.7364, 0.2592, 0.0631], ["H", "1a", 0.766, 0.5598, 0.8679], ["H", "1a", 0.8486, 0.0352, 0.4488], ["H", "1a", 0.9166, 0.8596, 0.3192], ["H", "1a", 0.9133, 0.5572, 0.0117], ["H", "1a", 1.0007, 0.0568, 0.8348], ["S", "1a", 0.2979, 0.82, 0.7459], ["S", "1a", 0.3224, 0.3152, 0.5738], ["S", "1a", 0.7643, 0.5217, 0.6827], ["S", "1a", 0.8539, 0.0209, 0.6361]], "relaxed_in": "r²SCAN+rVV10", "starting_structure": "a measured one from the Crystallography Open Database"}, "ground_state": {"method": "r²SCAN+rVV10", "program": "dft", "energy_above_hull_meV_per_atom": 159, "magnetic_order": "none"}, "notes_on_the_results": {"notes": ["The remaining notes are on the crystal's structure and ground state.", "In our tests on crystals of molecules, so narrow a gap in r²SCAN+rVV10 was typically 25 to 40% narrower than HSE06's, which may itself be too narrow."], "on_the_method": {"known_error": "We have no test on crystals of molecules or on bands as narrow as its electrons' and holes', whose masses depend strongly on the functional, and whose real carriers often hop as small polarons."}}, "run_times": {"this_property": ["r²SCAN+rVV10 single point with band energies, 6 runs (72 atoms, 18 k-points): from 13 s (bands at 1 k-point) to 5.2 min (bands at 320 k-points) on 16 vCPUs (Intel Xeon), summing to 17 min.", "BoltzTraP2, band interpolation and Boltzmann transport (72 atoms, 4 bands, 552 irreducible k-points): 4 s on 4 vCPUs (Intel Xeon).", "Together these used 4.6 vCPU-hours."]}}